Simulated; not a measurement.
{"formula": "Co3As", "space_group": "Cmcm", "property": "plasma frequency and Fermi velocity", "method": {"name": "r²SCAN", "program": "The DFT code and BoltzTraP2 26.3.1", "known_error": "In our tests on 28 metals, its plasma frequencies missed the measured ones by 13% in the median and were mostly too high, most of all in the magnets Fe and FeSn, at 1.7 and 2.6 times the measured."}, "notes": ["BoltzTraP2 interpolated the bands from 369 irreducible k-points. The sums over the Fermi surface are at 300 K, without spin–orbit coupling. The plasma frequency is Drude's, unscreened. All electrons are taken to have one mean free path λ, which isn't calculated. Correlations that make electrons heavier are left out.", "These are the figures of the magnetic order that is given, and can change much with that order.", "The remaining notes are on the crystal's structure and ground state.", "r²SCAN puts the magnetic metals Cr, Fe and Co too low in energy beside many of their compounds, so one that has been made can seem unstable, most of all where that element is among its competing phases.", "r²SCAN can give a metal moments that are too large, or that the real one lacks, and can choose the wrong order."], "values": {"plasma_frequency_eV": 4.61, "rms_fermi_velocity_1e5_m_per_s": 4.36, "resistivity_times_mean_free_path_1e-16_ohm_m2": 12.3, "lowest_plasma_frequency_eV": 3.39, "highest_plasma_frequency_eV": 5.23, "resistivity_times_mean_free_path_along_best_axis_1e-16_ohm_m2": 9.04, "resistivity_times_mean_free_path_along_worst_axis_1e-16_ohm_m2": 26.3, "spin_polarisation_of_current_percent": 73}, "structure": {"cell": {"a": 3.562, "b": 15.237, "c": 3.547}, "sites": [["Co", "4c", 0, 0.0544, 0.25], ["Co", "4c", 0, 0.4467, 0.25], ["Co", "4c", 0, 0.6852, 0.25], ["As", "4c", 0, 0.8378, 0.25]], "relaxed_in": "r²SCAN", "starting_structure": "a guess, made by putting other elements into another crystal's structure, and relaxing or resizing it with learned potentials"}, "ground_state": {"method": "r²SCAN", "program": "dft", "energy_above_hull_meV_per_atom": 137, "magnetic_order": "ferromagnetic"}, "notes_on_the_results": {"notes": ["The plasma frequency is 5.23 eV along c, 4.99 along a and 3.39 along b, with a root mean square of 4.61.", "The resistivity times λ is 9.04 × 10⁻¹⁶ Ω m² along c, 10.6 along a and 26.3 along b, with a harmonic mean of 12.3.", "The mean plasma frequency is 4.29 eV for the majority spin and 1.69 eV for the minority spin, which add in squares. In these sums the two spins have 0.19 and 0.33 states per eV and atom, with root-mean-square velocities of 6.71 and 2.00 × 10⁵ m/s. With one relaxation time, the current's spin polarisation is 73%, in favour of the majority spin."]}, "run_times": {"this_property": ["r²SCAN single point with band energies, 3 runs (8 atoms, 896 k-points, spin-polarised): from 20 s (bands at 320 k-points) to 29 s (bands at 369 k-points) on 16 vCPUs, summing to 77 s.", "BoltzTraP2, band interpolation and Boltzmann transport, 2 runs (8 atoms, 15 bands): 16 s (144 irreducible k-points) and 19 s (369 irreducible k-points) on 4 vCPUs (AMD EPYC).", "Together these used 23 vCPU-minutes."]}}